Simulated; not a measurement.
{"series": "surface segregation, as the dopant changes (its sublattice: anion sites; crystal: GaN; face: (10-10); cover: none)", "what_changes": "the dopant", "about": "These values are gathered from the members' own records, and the series may have further members that aren't given here. A pair of members is compared in the methods that have both. The methods disagree on it if two put it in opposite orders, each by more than any stated margin, and it's otherwise too close to tell if one is within that margin. Signs are counted likewise. A percentage is null where the mean size is within the margin. Agreement between methods doesn't show that they're right.", "quantities": [{"quantity": "the segregation energy from a deep layer to the lowest site in the outermost layer of the atoms that it replaces, with any cover left in place, in eV", "methods_and_checks": ["Plane-wave PAW DFT on slabs in the DFT code, with no zero-point terms. The structures were relaxed with r²SCAN+rVV10, and any other method is a single point on those. This sort of step missed our check against measurements. Against 6 measured segregation enthalpies on Si(001) and Ge(001), r²SCAN+rVV10 was off by 0.29 eV on average (53% of their mean size), and too low in 4. On the same structures the error was 0.30 eV (53%) in HSE06-D3(BJ), 0.26 eV (47%) in rev-vdW-DF2, 0.28 eV (51%) in RPBE. Of 9 differences over 0.3 eV between those cases, r²SCAN+rVV10 had the right sign in 8, and was off by 0.39 eV (72%) on average. The references are all one laboratory's, from growth that may not have reached equilibrium, and no compound was checked. RPBE has no dispersion term, so can put a state that dispersion binds, as it does a large adsorbed molecule, far too high. The methods' agreement is therefore also counted without it. "], "members": [{"member": "As", "r²SCAN+rVV10": -3.1, "HSE06-D3(BJ)": -2.96, "rev-vdW-DF2": -3.11, "RPBE": -3.22, "ωB97M-V": -3.15}, {"member": "C", "r²SCAN+rVV10": -0.79, "HSE06-D3(BJ)": -0.96, "rev-vdW-DF2": -0.55, "RPBE": -0.54}, {"member": "O", "note": "Its own record lists a doubt. Its deep reference's carrier is trapped far from the dopant, so the value depends on that depth.", "r²SCAN+rVV10": -1.82, "HSE06-D3(BJ)": -1.96, "rev-vdW-DF2": -1.64, "RPBE": -1.62}, {"member": "P", "r²SCAN+rVV10": -2.25, "HSE06-D3(BJ)": -2.13, "rev-vdW-DF2": -2.2, "RPBE": -2.26, "ωB97M-V": -2.35}, {"member": "S", "note": "Its own record lists a doubt. Its deep reference's carrier is trapped far from the dopant, so the value depends on that depth.", "r²SCAN+rVV10": -2.76, "HSE06-D3(BJ)": -2.76, "rev-vdW-DF2": -2.62, "RPBE": -2.69}, {"member": "Sb", "note": "Its own record lists a doubt.", "r²SCAN+rVV10": -5.51, "HSE06-D3(BJ)": -5.22, "rev-vdW-DF2": -5.41, "RPBE": -5.58, "ωB97M-V": -5.47}], "agreement": {"margin": 0.03, "all methods but RPBE": {"on_each_member's_sign": {"agree": 6, "disagree": 0}, "on_each_pair's_order": {"agree": 15, "disagree": 0}}, "all methods": {"on_each_member's_sign": {"agree": 6, "disagree": 0}, "on_each_pair's_order": {"agree": 15, "disagree": 0}}, "HSE06-D3(BJ) against r²SCAN+rVV10": {"on_each_member's_sign": {"agree": 6, "disagree": 0}, "on_each_pair's_order": {"agree": 15, "disagree": 0}, "mean_difference": 0.04, "mean_absolute_difference_as_percent_of_the_mean_size": 5.3, "mean_absolute_difference_in_changes_between_members_as_percent_of_their_mean_size": 11.7}, "rev-vdW-DF2 against r²SCAN+rVV10": {"on_each_member's_sign": {"agree": 6, "disagree": 0}, "on_each_pair's_order": {"agree": 15, "disagree": 0}, "mean_difference": 0.117, "mean_absolute_difference_as_percent_of_the_mean_size": 4.4, "mean_absolute_difference_in_changes_between_members_as_percent_of_their_mean_size": 6.0}, "ωB97M-V against r²SCAN+rVV10": {"on_each_member's_sign": {"agree": 3, "disagree": 0}, "on_each_pair's_order": {"agree": 3, "disagree": 0}, "mean_difference": -0.0367, "mean_absolute_difference_as_percent_of_the_mean_size": 1.7, "mean_absolute_difference_in_changes_between_members_as_percent_of_their_mean_size": 4.3}, "RPBE against r²SCAN+rVV10": {"on_each_member's_sign": {"agree": 6, "disagree": 0}, "on_each_pair's_order": {"agree": 15, "disagree": 0}, "mean_difference": 0.0533, "mean_absolute_difference_as_percent_of_the_mean_size": 4.4, "mean_absolute_difference_in_changes_between_members_as_percent_of_their_mean_size": 9.8}}}, {"quantity": "the segregation energy from a deep layer to the lowest site in the second outermost layer of the atoms that it replaces, with any cover left in place, in eV", "methods_and_checks": ["Plane-wave PAW DFT on slabs in the DFT code, with no zero-point terms. The structures were relaxed with r²SCAN+rVV10, and any other method is a single point on those. This sort of step missed our check against measurements. Against 6 measured segregation enthalpies on Si(001) and Ge(001), r²SCAN+rVV10 was off by 0.29 eV on average (53% of their mean size), and too low in 4. On the same structures the error was 0.30 eV (53%) in HSE06-D3(BJ), 0.26 eV (47%) in rev-vdW-DF2, 0.28 eV (51%) in RPBE. Of 9 differences over 0.3 eV between those cases, r²SCAN+rVV10 had the right sign in 8, and was off by 0.39 eV (72%) on average. The references are all one laboratory's, from growth that may not have reached equilibrium, and no compound was checked. RPBE has no dispersion term, so can put a state that dispersion binds, as it does a large adsorbed molecule, far too high. The methods' agreement is therefore also counted without it. "], "members": [{"member": "As", "r²SCAN+rVV10": -0.91, "HSE06-D3(BJ)": -0.78, "rev-vdW-DF2": -0.84, "RPBE": -0.82, "ωB97M-V": -0.82}, {"member": "C", "r²SCAN+rVV10": -0.56, "HSE06-D3(BJ)": -0.48, "rev-vdW-DF2": -0.57, "RPBE": -0.55}, {"member": "O", "note": "Its own record lists a doubt. Its deep reference's carrier is trapped far from the dopant, so the value depends on that depth.", "r²SCAN+rVV10": -0.5, "HSE06-D3(BJ)": -0.57, "rev-vdW-DF2": -0.44, "RPBE": -0.42}, {"member": "P", "r²SCAN+rVV10": -0.61, "HSE06-D3(BJ)": -0.51, "rev-vdW-DF2": -0.52, "RPBE": -0.49, "ωB97M-V": -0.56}, {"member": "S", "note": "Its own record lists a doubt. Its deep reference's carrier is trapped far from the dopant, so the value depends on that depth.", "r²SCAN+rVV10": -0.84, "HSE06-D3(BJ)": -0.83, "rev-vdW-DF2": -0.75, "RPBE": -0.77}, {"member": "Sb", "note": "Its own record lists a doubt.", "r²SCAN+rVV10": -3.65, "HSE06-D3(BJ)": -3.22, "rev-vdW-DF2": -3.77, "RPBE": -4.09}], "agreement": {"margin": 0.03, "all methods but RPBE": {"on_each_member's_sign": {"agree": 6, "disagree": 0}, "on_each_pair's_order": {"agree": 11, "disagree": 4}}, "all methods": {"on_each_member's_sign": {"agree": 6, "disagree": 0}, "on_each_pair's_order": {"agree": 11, "disagree": 4}}, "HSE06-D3(BJ) against r²SCAN+rVV10": {"on_each_member's_sign": {"agree": 6, "disagree": 0}, "on_each_pair's_order": {"agree": 11, "disagree": 3, "too_close_to_tell": 1}, "mean_difference": 0.113, "mean_absolute_difference_as_percent_of_the_mean_size": 11.6, "mean_absolute_difference_in_changes_between_members_as_percent_of_their_mean_size": 16.9}, "rev-vdW-DF2 against r²SCAN+rVV10": {"on_each_member's_sign": {"agree": 6, "disagree": 0}, "on_each_pair's_order": {"agree": 14, "disagree": 1}, "mean_difference": 0.03, "mean_absolute_difference_as_percent_of_the_mean_size": 6.2, "mean_absolute_difference_in_changes_between_members_as_percent_of_their_mean_size": 8.0}, "ωB97M-V against r²SCAN+rVV10": {"on_each_member's_sign": {"agree": 2, "disagree": 0}, "on_each_pair's_order": {"agree": 1, "disagree": 0}, "mean_difference": 0.07, "mean_absolute_difference_as_percent_of_the_mean_size": 9.2, "mean_absolute_difference_in_changes_between_members_as_percent_of_their_mean_size": 13.3}, "RPBE against r²SCAN+rVV10": {"on_each_member's_sign": {"agree": 6, "disagree": 0}, "on_each_pair's_order": {"agree": 14, "disagree": 1}, "mean_difference": -0.0117, "mean_absolute_difference_as_percent_of_the_mean_size": 11.5, "mean_absolute_difference_in_changes_between_members_as_percent_of_their_mean_size": 17.9}}}]}